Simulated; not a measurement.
{"series": "Capture at the (+1/0) level of defects on a site of B in cubic BN", "what_changes": "the atom that is put in", "about": "These values are gathered from the members' own records, and the series may have further members that aren't given here. A pair of members is compared in the methods that have both. The methods disagree on it if two put it in opposite orders, each by more than any stated margin, and it's otherwise too close to tell if one is within that margin. Signs are counted likewise. A percentage is null where the mean size is within the margin. Agreement between methods doesn't show that they're right.", "quantities": [{"quantity": "the level above the valence band, in eV", "methods_and_checks": ["DFT, in supercells of 120 to 224 sites, with the screened hybrid HSE06, r²SCAN with 1/ε∞ of exact exchange (DD-r²SCAN), the middle-range hybrid HISS and plain r²SCAN. Each has its own band edges and its own curves, along the line between the two charges' minima. A small v is a vacancy. HSE06's levels passed their lab check, missing 55 measured ones, mostly in Si, Ge and GaN, by 0.13 eV on average (10% of the gap), while HISS's and r²SCAN's failed it. HSE06's differences within a host missed by 0.14 eV, nearly their own mean size, its only three in oxides were about 0.4 eV too shallow, and no gate oxide or silicon nitride was checked."], "members": [{"member": "v_B", "note": "Its own record has further notes. It's outside the gap in r²SCAN.", "DD-r²SCAN": 0.69, "HISS": 0.75}, {"member": "C_B", "note": "0 is never the stable charge.", "HSE06": 5.27, "DD-r²SCAN": 5.58, "HISS": 5.77, "r²SCAN": 4.53}, {"member": "N_B", "HSE06": 2.8, "DD-r²SCAN": 3.25, "HISS": 3.16}, {"member": "Mg_B", "note": "Its own record has further notes. It's outside the gap in r²SCAN.", "HSE06": 0.07, "HISS": 0.16, "r²SCAN": -0.09}, {"member": "Si_B", "note": "0 is never the stable charge. Its own record has further notes.", "HSE06": 5.76, "DD-r²SCAN": 6.34, "HISS": 6.58}, {"member": "Ti_B", "HSE06": 3.25, "DD-r²SCAN": 3.58, "HISS": 3.42, "r²SCAN": 2.91}, {"member": "V_B", "HSE06": 1.91, "DD-r²SCAN": 2.14, "HISS": 2.06, "r²SCAN": 1.57}, {"member": "Cr_B", "note": "Its own record has further notes.", "HSE06": 2.78, "DD-r²SCAN": 3.07, "HISS": 2.94, "r²SCAN": 2.52}, {"member": "Co_B", "note": "Its own record has further notes.", "HSE06": 1.01, "DD-r²SCAN": 1.24, "HISS": 1.11, "r²SCAN": 0.93}, {"member": "Ni_B", "note": "Its own record has further notes.", "HSE06": 0.17, "DD-r²SCAN": 0.37, "HISS": 0.25}, {"member": "Cu_B", "DD-r²SCAN": 1.03, "r²SCAN": 0.45}, {"member": "Zn_B", "note": "It's outside the gap in r²SCAN.", "HSE06": 0.15, "DD-r²SCAN": 0.45, "HISS": 0.25, "r²SCAN": -0.02}]}, {"quantity": "the mean of the two charges' relaxation energies, in eV", "methods_and_checks": ["DFT, in supercells of 120 to 224 sites, with the screened hybrid HSE06, r²SCAN with 1/ε∞ of exact exchange (DD-r²SCAN), the middle-range hybrid HISS and plain r²SCAN. Each has its own band edges and its own curves, along the line between the two charges' minima. A small v is a vacancy. These missed their lab check: 20 in HSE06, mostly in GaN, were too large by 0.17 eV on average (53% of their mean), as an offset and not a factor, though changes within a host were good to 28%."], "members": [{"member": "v_B", "note": "Its own record has further notes.", "DD-r²SCAN": 0.37, "HISS": 0.4, "r²SCAN": 0.24}, {"member": "C_B", "note": "0 is never the stable charge. HSE06's, DD-r²SCAN's, HISS's and r²SCAN's rest on an extended curve.", "HSE06": 2.0, "DD-r²SCAN": 2.26, "HISS": 2.45}, {"member": "N_B", "HSE06": 0.96, "DD-r²SCAN": 1.01, "HISS": 1.05, "r²SCAN": 0.91}, {"member": "Mg_B", "note": "Its own record has further notes. HSE06's, DD-r²SCAN's and HISS's rest on an extended curve.", "DD-r²SCAN": 0.4, "HISS": 0.53}, {"member": "Si_B", "note": "0 is never the stable charge. Its own record has further notes. DD-r²SCAN's and HISS's rest on an extended curve.", "HSE06": 0.23}, {"member": "Ti_B", "HSE06": 0.52, "DD-r²SCAN": 0.55, "r²SCAN": 0.49}, {"member": "V_B", "HSE06": 0.52, "DD-r²SCAN": 0.55, "HISS": 0.57, "r²SCAN": 0.49}, {"member": "Cr_B", "note": "Its own record has further notes.", "HSE06": 0.65, "HISS": 0.71, "r²SCAN": 0.6}, {"member": "Co_B", "note": "Its own record has further notes.", "HSE06": 0.5, "DD-r²SCAN": 0.52, "HISS": 0.55, "r²SCAN": 0.44}, {"member": "Ni_B", "note": "Its own record has further notes.", "HSE06": 0.34, "HISS": 0.4}, {"member": "Cu_B", "DD-r²SCAN": 0.39, "HISS": 0.41}, {"member": "Zn_B", "DD-r²SCAN": 0.37, "HISS": 0.43, "r²SCAN": 0.23}]}, {"quantity": "the classical barrier to capturing an electron, in eV, where the level is in the gap and the curves give one under 2.5", "methods_and_checks": ["DFT, in supercells of 120 to 224 sites, with the screened hybrid HSE06, r²SCAN with 1/ε∞ of exact exchange (DD-r²SCAN), the middle-range hybrid HISS and plain r²SCAN. Each has its own band edges and its own curves, along the line between the two charges' minima. A small v is a vacancy. These missed their lab check: half of 16 in HSE06 were 0.12 to 2.3 eV where the measured activation energy is under 0.09, so a high one doesn't show that the real capture is slow."], "members": [{"member": "v_B", "note": "Its own record has further notes. HSE06's is over 2.5."}, {"member": "C_B", "note": "0 is never the stable charge. HSE06's, DD-r²SCAN's, HISS's and r²SCAN's rest on an extended curve."}, {"member": "N_B", "note": "HSE06's, DD-r²SCAN's and HISS's rest on an extended curve."}, {"member": "Mg_B", "note": "Its own record has further notes. HSE06's is over 2.5."}, {"member": "Si_B", "note": "0 is never the stable charge. Its own record has further notes. DD-r²SCAN's and HISS's rest on an extended curve.", "HSE06": 0.04, "DD-r²SCAN": 0.04}, {"member": "Ti_B", "note": "HSE06's and r²SCAN's rest on an extended curve."}, {"member": "V_B", "note": "HSE06's is over 2.5."}, {"member": "Cr_B", "note": "Its own record has further notes. HSE06's and r²SCAN's rest on an extended curve."}, {"member": "Co_B", "note": "Its own record has further notes. HSE06's is over 2.5."}, {"member": "Ni_B", "note": "Its own record has further notes. HSE06's is over 2.5."}, {"member": "Cu_B", "note": "HSE06's is over 2.5."}, {"member": "Zn_B", "note": "HSE06's is over 2.5."}]}, {"quantity": "the classical barrier to capturing a hole, in eV, where the level is in the gap and the curves give one under 2.5", "methods_and_checks": ["DFT, in supercells of 120 to 224 sites, with the screened hybrid HSE06, r²SCAN with 1/ε∞ of exact exchange (DD-r²SCAN), the middle-range hybrid HISS and plain r²SCAN. Each has its own band edges and its own curves, along the line between the two charges' minima. A small v is a vacancy. These missed their lab check: half of 16 in HSE06 were 0.12 to 2.3 eV where the measured activation energy is under 0.09, so a high one doesn't show that the real capture is slow."], "members": [{"member": "v_B", "note": "Its own record has further notes.", "HSE06": 0.01, "DD-r²SCAN": 0.08, "HISS": 0.08}, {"member": "C_B", "note": "0 is never the stable charge. HSE06's is over 2.5."}, {"member": "N_B", "note": "HSE06's rests on an extended curve."}, {"member": "Mg_B", "note": "Its own record has further notes. DD-r²SCAN's and HISS's rest on an extended curve.", "HSE06": 0.05, "DD-r²SCAN": 0.0, "HISS": 0.07}, {"member": "Si_B", "note": "0 is never the stable charge. Its own record has further notes. HSE06's is over 2.5."}, {"member": "Ti_B", "note": "HSE06's is over 2.5."}, {"member": "V_B", "note": "HSE06's rests on an extended curve."}, {"member": "Cr_B", "note": "Its own record has further notes."}, {"member": "Co_B", "note": "Its own record has further notes. HSE06's, DD-r²SCAN's, HISS's and r²SCAN's rest on an extended curve."}, {"member": "Ni_B", "note": "Its own record has further notes. HSE06's and DD-r²SCAN's rest on an extended curve.", "HSE06": 0.02, "DD-r²SCAN": 0.0, "HISS": 0.01, "r²SCAN": 0.02}, {"member": "Cu_B", "HSE06": 0.07, "r²SCAN": 0.01}, {"member": "Zn_B", "note": "DD-r²SCAN's rests on an extended curve.", "HSE06": 0.02, "DD-r²SCAN": 0.01, "HISS": 0.01}]}]}